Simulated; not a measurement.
{"formula": "KCuF6", "space_group": "R-3m", "property": "spin–orbit splittings at the band edges", "method": {"name": "r²SCAN with spin–orbit coupling", "program": "dft", "known_error": "In our tests on 11 semiconductors with no atom heavier than tellurium, r²SCAN's split-off energies were typically 5% under the measured ones (in Carrier and Wei, arXiv:cond-mat/0403409), while its gaps are usually too narrow, and its spin splittings have had only one test against measurement (Sakano et al., arXiv:1205.3005)."}, "notes": ["The bands, and so the gap, were made self-consistent with spin–orbit coupling, with no atom moved.", "The crystal has an inversion, which with time reversal keeps every level twofold, so no band's spins are split.", "Coordinates of k are in the reciprocal axes of the conventional cell.", "The remaining notes are on the crystal's structure and ground state.", "In our tests on oxides and fluorides of Cu or Ag that is beyond divalent, the gap in r²SCAN was typically 45 to 65% narrower than HSE06's, which may itself be too wide."], "values": {"r²SCAN_gap_without_the_coupling_eV": 1.06, "r²SCAN_gap_with_the_coupling_eV": 1.05, "valence_top_at": "zone-boundary point k = (0, 0, 1.5)", "conduction_bottom_at": "zone-boundary point k = (0, 0.5, 1)", "valence_spin_splitting_meV": 0, "valence_spin_splitting_coefficient_α_eV_Å": 0, "conduction_spin_splitting_meV": 0, "conduction_spin_splitting_coefficient_α_eV_Å": 0}, "structure": {"cell": {"a": 5.263, "c": 14.118}, "sites": [["K", "3a", 0, 0, 0], ["Cu", "3b", 0, 0, 0.5], ["F", "18h", 0.1571, 0.8429, 0.4277]], "relaxed_in": "r²SCAN", "starting_structure": "a guess, made by putting other elements into a known structure and scaling its cell"}, "ground_state": {"method": "r²SCAN", "program": "dft", "energy_above_hull_meV_per_atom": 45, "magnetic_order": "none"}, "notes_on_the_results": {"notes": ["Without the coupling, the valence edge at the zone-boundary point k = (0, 0, 1.5) has three levels within 244 meV. With it, the second pair of levels there lies 18 meV lower than the first, and the third 254 meV lower. The closest fit to one threefold level has a split-off energy of 28 meV. That doesn't count as a value, since unrelated levels can fit so small an energy by chance.", "Without the coupling, the conduction edge isn't a threefold level that lies clear of the other bands, so it gets no split-off energy.", "The remaining notes are on the crystal's structure and ground state.", "The crystal's relaxation began in space group R-3 with 8 atoms in the primitive cell, and ended within 0.03 Å of the higher symmetry of space group R-3m."]}, "run_times": {"this_property": ["r²SCAN+SOC single point with band energies (8 atoms, 108 k-points, with a search for the band edges): 24 s on 16 vCPUs (Intel Xeon)."]}}